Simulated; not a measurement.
{"formula": "CuAsTe2", "space_group": "Pnma", "property": "relaxed structure and formation energy", "method": {"name": "r²SCAN+rVV10", "program": "dft", "known_error": "On layered crystals in our tests, it missed measured formation enthalpies by 0.08 eV per atom and volumes by 1.9% on average. Its competing phases and elements may have used any of our builds. Put on one zero, their energies agreed within 0.13 meV per atom in nine of ten, but about one magnetic run in fifty ended in another state."}, "notes": ["The values with spin–orbit coupling rest on a further run, with no atom moved. All the others leave it out.", "The hull is built from a list of measured and predicted phases of these elements, in the same method. Most of those were relaxed by a learned potential and then loosely by DFT, which in a few left the potential's cell as it was.", "In our tests the cohesive energies of 22 transition metals missed by 0.4 eV per atom on average, and a compound carries its elements' errors in proportion.", "A label such as Te1 counts that element's sites, in the structure's order.", "The formation energy is relative to fcc Cu, grey As and trigonal Te.", "Our list of phases has no other structure of this formula, so none was compared.", "r²SCAN+rVV10 puts Cu's and Ag's filled d levels too high, so such a compound's gap is typically 0.6 to 1.1 eV too narrow, and can close."], "caution": "Some of these results are doubtful; see the notes after them.", "values": {"formation_energy_eV_per_atom": 0.001, "energy_above_hull_meV_per_atom": 39, "cohesive_energy_eV_per_atom": 3.05, "band_gap_eV": 0.28, "gap_is_direct": false, "least_direct_gap_eV": 0.43, "density_g_per_cm3": 6.14, "volume_Å3_per_atom": 26.6, "magnetic_order": "none", "formation_energy_with_spin_orbit_eV_per_atom": 0.006, "band_gap_with_spin_orbit_eV": 0.22, "least_direct_gap_with_spin_orbit_eV": 0.38, "dimensions_of_bonding": 2, "is_polar": false, "nearest_neighbours_Å": {"Cu–Te": 2.53, "As–Te": 2.63}, "neighbours": {"As": "3 Te (1 at 2.63 and 2 at 2.75 Å)", "Cu": "4 Te (3 at 2.53 and 1 at 2.54 Å) [CuTe₄ tetrahedron]", "Te1": "2 Cu at 2.53 Å and 1 As at 2.63 Å", "Te2": "2 Cu at 2.53 and 2.54 Å and 2 As at 2.75 Å"}, "lowest_mixture_of_other_formulas": [{"formula": "As2Te3", "space_group": "C2/m", "share_of_atoms": 0.481, "formation_energy_eV_per_atom": -0.007, "structure_is_from": "the Materials Project"}, {"formula": "Cu5Te4", "space_group": "Pmm2", "share_of_atoms": 0.346, "formation_energy_eV_per_atom": -0.076, "structure_is_from": "our own calculations"}, {"formula": "CuAsTe", "space_group": "Pnma", "share_of_atoms": 0.173, "formation_energy_eV_per_atom": -0.048, "structure_is_from": "the Materials Project"}], "energy_above_that_mixture_meV_per_atom": 39}, "structure": {"cell": {"a": 6.639, "b": 4.127, "c": 15.531}, "sites": [["As", "4c", 0.2468, 0.25, 0.0653], ["Cu", "4c", 0.2441, 0.25, 0.8283], ["Te", "4c", 0.1384, 0.25, 0.4083], ["Te", "4c", 0.3631, 0.25, 0.6727]], "relaxed_in": "r²SCAN+rVV10", "before_relaxation": {"source": "a guess, made by putting other elements into a structure that a learned potential had relaxed, and scaling its cell", "space_group": "Pnma", "cell": {"a": 6.765, "b": 4.253, "c": 15.352}, "sites": [["As", "4c", 0.2346, 0.25, 0.0564], ["Cu", "4c", 0.2455, 0.25, 0.8292], ["Te", "4c", 0.143, 0.25, 0.4011], ["Te", "4c", 0.3794, 0.25, 0.677]]}}, "notes_on_the_results": {"notes": ["DFT reaches this structure both by itself and after a learned potential has taken the relaxation's first steps. No distortion of lower symmetry was looked for, except any that an order of spins or orbitals brings, so the crystal may be unstable against one.", "With a gap as narrow as this crystal's, r²SCAN+rVV10 can put the wrong valley lowest, as it does in Ge.", "The strongest bonds, judged by their lengths, form layers, and the shortest contact between those is As–Te at 3.28 Å.", "No moments survive from a start with parallel spins.", "The band gap is indirect, from a point near k = (0.16, 0, 0) to a point near k = (0.43, 0, 0). At their nearest, the two edges' k-points lie 0.25 Å⁻¹ apart. The least direct gap lies at a point near k = (0.25, 0, 0). Here k is in the reciprocal axes of the conventional cell.", "Spin–orbit coupling changes the gap by at most a third, and on average narrows the direct gaps by under a third of the least one, so the bands are taken not to be inverted by it. Its band edges weren't searched for again with spin–orbit coupling, so its gap with that may be too wide."]}, "run_times": {"relaxation_and_ground_state": ["The learned potential PET-MAD, first guess at the structure, which DFT may not use (16 atoms): 10 s on 4 vCPUs (AMD EPYC).", "r²SCAN+rVV10 single point, 5 runs (16 atoms): from 14 s (30 k-points, light settings) to 25 s (24 k-points, spin-polarised) on 4 vCPUs (AMD EPYC), summing to 97 s.", "r²SCAN+rVV10 single point, 2 runs (16 atoms, 96 k-points): 13 to 14 s each on 16 vCPUs (AMD EPYC).", "r²SCAN+rVV10 relaxation, 4 runs (16 atoms): from 12 s (24 k-points, 6 steps) to 30 s (48 k-points, 9 steps) on 16 vCPUs (AMD EPYC), summing to 85 s.", "r²SCAN+rVV10 single point with band energies, 3 runs (16 atoms, 48 k-points): from 10 s (bands at 12 k-points) to 20 s (bands at 92 k-points) on 16 vCPUs (AMD EPYC), summing to 42 s.", "r²SCAN+rVV10 single point with band energies (16 atoms, 48 k-points, bands at 6 k-points): 24 s on 4 vCPUs (AMD EPYC).", "r²SCAN+rVV10+SOC single point with band energies (16 atoms, 30 k-points, bands at 16 k-points): 29 s on 16 vCPUs (AMD EPYC).", "Together these used 58 vCPU-minutes."]}}